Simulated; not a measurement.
{"series": "Cd through openings in monolayer InSe", "what_changes": "the opening", "about": "These values are gathered from the members' own records, and the series may have further members that aren't given here. A pair of members is compared in the methods that have both. The methods disagree on it if two put it in opposite orders, each by more than any stated margin, and it's otherwise too close to tell if one is within that margin. Signs are counted likewise. A percentage is null where the mean size is within the margin. Agreement between methods doesn't show that they're right.", "quantities": [{"quantity": "the barrier for one neutral atom to pass through, from where it lands on the upper face (0 where it falls into the opening; a low one can hide a deep trap, as it leaves out the energy to get away), in eV", "methods_and_checks": ["Plane-wave PAW DFT in our DFT code, on a neutral, free-standing sheet. r²SCAN+rVV10 (in TaS₂ and NbS₂, rev-vdW-DF2) relaxed the minima and paths, which the learned potential PET-MAD-S 1.6 proposed, and the other functionals are single points at its structures. The barriers are unchecked, as we found no measured one for a metal's passage through a known opening. Against related measurements, mostly on supported sheets or bulk crystals, r²SCAN+rVV10 missed two of our marks. Taking a top under the free atom's energy plus 0.3 eV as passable, it gave 4 of 5 reported outcomes (3 of them inferred with DFT's help), but not the only one that was blocked, Au at bilayer silica. For K on graphene it gave a binding 46% (0.46 eV) stronger, and a height just over 7% lower, than those on graphite, against marks of 25% and 7%. It met our marks on 6 bond lengths in graphene's holes (1.2% off on average; 4 are EXAFS fits of N-doped carbon powders) and on adatoms' sites and magnetism (5 of 6 right, but not Co's site). The search can miss a lower path or minimum. A second one, with other random starts and twice the effort, moved 5 of 58 random cases' barriers by over 0.1 eV: one down by 0.4 eV (53%), and four up by 8 to 14%. Another learned potential led DFT to a barrier over 0.1 eV lower in 2 of 27 (by 4 to 5%), and to such a deeper minimum in 1 of 28 (by 7% of its binding). Cells about twice as large moved 10 barriers by 0.05 eV on average (1.5% of their mean, but 45% of the smallest), and their binding energies by up to 7%, though the cases that depend most on the k-mesh weren't among them. In 4 cases VASP, on the same structures, differed by up to 0.02 eV in the barrier (at most 8%) and up to 0.13 eV in the binding energy (29% of that one)."], "members": [{"member": "no defect", "r²SCAN+rVV10": 1.63, "HSE06+rVV10": 1.66, "rev-vdW-DF2": 1.7, "RPBE": 1.82}, {"member": "one Se vacancy in the upper face", "r²SCAN+rVV10": 1.24, "HSE06+rVV10": 1.3, "rev-vdW-DF2": 1.29, "RPBE": 1.5}], "agreement": {"margin": 0.1, "all methods": {"on_each_member's_sign": {"agree": 2, "disagree": 0}, "on_each_pair's_order": {"agree": 1, "disagree": 0}}, "HSE06+rVV10 against r²SCAN+rVV10": {"on_each_member's_sign": {"agree": 2, "disagree": 0}, "on_each_pair's_order": {"agree": 1, "disagree": 0}, "mean_difference": 0.045, "mean_absolute_difference_as_percent_of_the_mean_size": 3.1, "mean_absolute_difference_in_changes_between_members_as_percent_of_their_mean_size": 7.7}, "rev-vdW-DF2 against r²SCAN+rVV10": {"on_each_member's_sign": {"agree": 2, "disagree": 0}, "on_each_pair's_order": {"agree": 1, "disagree": 0}, "mean_difference": 0.06, "mean_absolute_difference_as_percent_of_the_mean_size": 4.2, "mean_absolute_difference_in_changes_between_members_as_percent_of_their_mean_size": 5.1}, "RPBE against r²SCAN+rVV10": {"on_each_member's_sign": {"agree": 2, "disagree": 0}, "on_each_pair's_order": {"agree": 1, "disagree": 0}, "mean_difference": 0.225, "mean_absolute_difference_as_percent_of_the_mean_size": 15.7, "mean_absolute_difference_in_changes_between_members_as_percent_of_their_mean_size": 17.9}}}, {"quantity": "the atom's binding energy in the deepest minimum that was found at the opening with the sheet's atoms in their places, from the free atom (positive where it binds), in eV", "methods_and_checks": ["Plane-wave PAW DFT in our DFT code, on a neutral, free-standing sheet. r²SCAN+rVV10 (in TaS₂ and NbS₂, rev-vdW-DF2) relaxed the minima and paths, which the learned potential PET-MAD-S 1.6 proposed, and the other functionals are single points at its structures. The barriers are unchecked, as we found no measured one for a metal's passage through a known opening. Against related measurements, mostly on supported sheets or bulk crystals, r²SCAN+rVV10 missed two of our marks. Taking a top under the free atom's energy plus 0.3 eV as passable, it gave 4 of 5 reported outcomes (3 of them inferred with DFT's help), but not the only one that was blocked, Au at bilayer silica. For K on graphene it gave a binding 46% (0.46 eV) stronger, and a height just over 7% lower, than those on graphite, against marks of 25% and 7%. It met our marks on 6 bond lengths in graphene's holes (1.2% off on average; 4 are EXAFS fits of N-doped carbon powders) and on adatoms' sites and magnetism (5 of 6 right, but not Co's site). The search can miss a lower path or minimum. A second one, with other random starts and twice the effort, moved 5 of 58 random cases' barriers by over 0.1 eV: one down by 0.4 eV (53%), and four up by 8 to 14%. Another learned potential led DFT to a barrier over 0.1 eV lower in 2 of 27 (by 4 to 5%), and to such a deeper minimum in 1 of 28 (by 7% of its binding). Cells about twice as large moved 10 barriers by 0.05 eV on average (1.5% of their mean, but 45% of the smallest), and their binding energies by up to 7%, though the cases that depend most on the k-mesh weren't among them. In 4 cases VASP, on the same structures, differed by up to 0.02 eV in the barrier (at most 8%) and up to 0.13 eV in the binding energy (29% of that one)."], "members": [{"member": "no defect", "r²SCAN+rVV10": 0.19, "HSE06+rVV10": 0.21, "rev-vdW-DF2": 0.14, "RPBE": -0.18}, {"member": "one Se vacancy in the upper face", "note": "In r²SCAN+rVV10 a minimum with an atom of the sheet out of its place lies 0.3 eV deeper.", "r²SCAN+rVV10": 0.34, "HSE06+rVV10": 0.35, "rev-vdW-DF2": 0.24, "RPBE": -0.08}], "agreement": {"margin": 0.1, "all methods": {"on_each_member's_sign": {"agree": 0, "disagree": 1, "too_close_to_tell": 1}, "on_each_pair's_order": {"agree": 0, "disagree": 0, "too_close_to_tell": 1}}, "HSE06+rVV10 against r²SCAN+rVV10": {"on_each_member's_sign": {"agree": 2, "disagree": 0}, "on_each_pair's_order": {"agree": 1, "disagree": 0}, "mean_difference": 0.015, "mean_absolute_difference_as_percent_of_the_mean_size": 5.7, "mean_absolute_difference_in_changes_between_members_as_percent_of_their_mean_size": 6.7}, "rev-vdW-DF2 against r²SCAN+rVV10": {"on_each_member's_sign": {"agree": 2, "disagree": 0}, "on_each_pair's_order": {"agree": 0, "disagree": 0, "too_close_to_tell": 1}, "mean_difference": -0.075, "mean_absolute_difference_as_percent_of_the_mean_size": 28.3, "mean_absolute_difference_in_changes_between_members_as_percent_of_their_mean_size": 33.3}, "RPBE against r²SCAN+rVV10": {"on_each_member's_sign": {"agree": 0, "disagree": 1, "too_close_to_tell": 1}, "on_each_pair's_order": {"agree": 0, "disagree": 0, "too_close_to_tell": 1}, "mean_difference": -0.395, "mean_absolute_difference_as_percent_of_the_mean_size": 149.1, "mean_absolute_difference_in_changes_between_members_as_percent_of_their_mean_size": 33.3}}}]}